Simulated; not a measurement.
{"formula": "BaCu3O4", "space_group": "Cmmm", "property": "vacancy", "of": {"defect": "Cu vacancy", "site": ["Cu", "2c", 0.5, 0, 0.5], "charge": 0}, "method": {"name": "r²SCAN supercell, relaxed in a fixed cell", "program": "dft", "known_error": "In 25 pure metals the vacancy's energy was 0.3 eV from the measured one on average and up to 1.1 eV off, and five vacancies other than O's in compounds with a gap were 0.2 to 1.1 eV too low; no alloy or metallic compound was checked, and of magnetic compounds only two oxides, whose O vacancies were 0.3 and 0.9 eV too high."}, "notes": ["Those differ slightly, which adds to the error of any difference between the runs, and can by itself fail a check.", "It is in an antiferromagnetic supercell of 64 atoms that repeats every 10.0 Å.", "In the compound the chemical potential of Cu is at most its element's, and wherever it is lower, the vacancy costs less by as much.", "Only the neutral defect was calculated, though in a crystal with a gap a charged one may cost less.", "An element's sites are numbered in the order in which the structure lists them.", "The remaining notes are on the crystal's structure and ground state.", "r²SCAN can choose the wrong magnetic order, or give one to a crystal that really has none."], "caution": "Some of these results are doubtful; see the notes after them.", "values": {"formation_energy_with_its_atom_put_in_its_element_eV": 1.15, "the_same_with_no_atom_moved_eV": 2.24, "element_as": "fcc Cu (space group Fm-3m)", "change_of_net_moment_muB": null}, "structure": {"cell": {"a": 5.508, "b": 10.974, "c": 3.955}, "sites": [["Ba", "2a", 0, 0, 0], ["Cu", "2c", 0.5, 0, 0.5], ["Cu", "4j", 0, 0.2472, 0.5], ["O", "8q", 0.2425, 0.3721, 0.5]], "relaxed_in": "r²SCAN", "starting_structure": "a calculated one from the Materials Project"}, "ground_state": {"method": "r²SCAN", "program": "dft", "energy_above_hull_meV_per_atom": 11, "magnetic_order": "antiferromagnetic"}, "notes_on_the_results": {"notes": ["Of the sites that DFT relaxed, the cheapest is Cu1.", "Relaxing moves the nearest atoms: 4 O by 0.16 Å outwards.", "It has a net moment of 0.76 μB. This cell's electrons don't divide between the spins in whole numbers, as a lone defect's would, so its moment is unsure. The crystal's gap in r²SCAN is 0.58 eV, and the vacancy leaves 2.0 empty states in it, about 0.2 eV above the valence band (from −0.3 to 0.5 eV in this cell).", "Many real oxides, nitrides and halides trap a hole on one or two anions beside a cation's vacancy, and a functional without exact exchange tends to spread it. So such a vacancy's empty levels may lie much deeper in the gap, and nothing here shows that it is a shallow acceptor.", "A learned potential (PET-OMat) gave DFT its first guesses. It also pushed the atoms around this vacancy to look for other minima, and the lowest that it reached in that way led DFT to a higher form. Seven further starting structures for DFT had a new bond between two of the vacancy's anions. Those gave no clearly lower form. Also relaxed: Cu1 from a pushed guess, 0.57 eV higher (its largest move is Cu's 0.92 Å); Cu2 from its first guess, 0.74 eV higher (its largest move is Cu's 0.23 Å); Cu2 from a starting structure with bonded anions, 4.32 eV higher (its largest move is O's 1.44 Å and its shortest new contact is O–O at 1.48 Å).", "The remaining notes are on the crystal's structure and ground state.", "Learned potentials relaxed some other structures of this formula and put them higher, and DFT didn't calculate them, so one may still be lower.", "Without a U, the gap in r²SCAN of a compound with moments on an open d shell can be several times too narrow."]}, "run_times": {"this_property": ["The learned potential PET-OMat, relaxations of a supercell with a vacancy (63 atoms, 2 defect positions): 32 s on 16 vCPUs (Intel Xeon).", "r²SCAN relaxation in a fixed cell, 12 runs (16 k-points, spin-polarised): from 55 s (64 atoms, 5 steps) to 4.8 min (63 atoms, 13 steps) on 16 vCPUs (AMD EPYC), summing to 31 min.", "r²SCAN single point, 14 runs (spin-polarised): from 21 s (16 atoms, 180 k-points) to 2.4 min (63 atoms, 16 k-points) on 16 vCPUs (AMD EPYC), summing to 16 min.", "r²SCAN single point (16 atoms, 64 k-points, spin-polarised): 14 s on 4 vCPUs (AMD EPYC).", "r²SCAN single point, 4 runs (63 atoms, 16 k-points, spin-polarised): 4.3 to 5.4 min each on 16 vCPUs (AMD EPYC), summing to 20 min.", "r²SCAN relaxation in a fixed cell, with its SCF unconverged (63 atoms, 16 k-points, spin-polarised, 6 steps): 38 min on 16 vCPUs (AMD EPYC).", "r²SCAN relaxation in a fixed cell (63 atoms, 16 k-points, spin-polarised, 14 steps): 85 min on 32 vCPUs (AMD EPYC).", "Together these used 74 vCPU-hours.", "Its runs, timed or not, include those on the perfect crystal, but not any shared ones behind its element's energy."]}}